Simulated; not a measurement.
{"formula": "Nd5Ga3", "space_group": "I4/mcm", "property": "barrier to an atom's migration", "of": {"atom": "Nd", "mechanism": "interstitial", "path": "the easiest"}, "method": {"name": "a search for hops in the learned potential PET-OMat, which gave no path to be calculated in r²SCAN", "program": "UPET 0.3.1 and ASE 3.30", "known_error": "For self-interstitials in our tests, plain r²SCAN was within 0.06 eV of the measured barrier in four pure metals, and 0.8 eV above it in platinum."}, "notes": ["Within one search, any second potential only recalculates the energies, with no atom moved, and its figures aren't given here.", "The remaining notes are on the crystal's structure and ground state.", "Nd is calculated as trivalent, with its 4f electrons held in the core, so their moment and levels are left out. Its PAW file is pslibrary's, regenerated with an added f projector that was set by agreement with VASP."], "caution": "Some of these results are doubtful; see the notes after them.", "structure": {"cell": {"a": 7.877, "c": 14.591}, "sites": [["Nd", "4c", 0, 0, 0], ["Nd", "16l", 0.1747, 0.6747, 0.1486], ["Ga", "4a", 0, 0, 0.25], ["Ga", "8h", 0.3839, 0.8839, 0]], "relaxed_in": "r²SCAN", "starting_structure": "a calculated one from the Materials Project"}, "values": {"barrier_eV": null}, "ground_state": {"method": "r²SCAN", "program": "our DFT code", "energy_above_hull_meV_per_atom": 14, "magnetic_order_without_4f_moments": "ferromagnetic", "kind_of_order_is_decided_in_this_method": false}, "notes_on_the_results": {"notes": ["No barrier is given, since the perfect crystal is unstable in the learned potential PET-OMat: relaxed from small random shifts, its atoms end up to 0.6 Å from their sites, and its energy falls by 13 meV per atom, which is too far for the search to follow hops between those sites. That rests on structures that the potential relaxed and DFT didn't.", "The remaining notes are on the crystal's structure and ground state.", "The crystal lies 14 meV per atom above another structure of this formula, one built by analogy with a form of Pr₅Ga₃, in space group P4/ncc.", "The magnetic order is undecided, since the lowest states are too close to rank with confidence. DFT often gives a metal weak moments, outside its 4f shells, that the real one lacks, so this one's may not be real. In the real crystal, ordered 4f spins can induce such weak moments, and set their order."]}, "run_times": {"this_property": ["The learned potential PET-OMat, relaxations and nudged elastic bands for an interstitial's hops, unfinished (65 atoms): 71 s on 16 vCPUs (AMD EPYC)."]}}